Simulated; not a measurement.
{"property": "binding of a point defect to a dislocation", "host": "BP", "host_structure": "zinc-blende", "dislocation": "30° Shockley partial", "burgers_vector": "1/6⟨112⟩, 1.85 Å long", "line": "⟨110⟩", "glide_plane": "{111}", "core": "P core", "form": "glide set, with its core atoms paired along the line", "defect": "Be in place of B", "series": ["Substitutes for B, and its vacancy, at the 30° Shockley partial (P core) in BP, by defect", "Be in place of B at the dislocations of BP, by dislocation"], "definition": "The defect's energy in the perfect crystal less that at its best place found at the core, each over the same cell without it, so that a positive value means attraction. The defect is defined by the atoms added and removed, and may take any shape. The main value has the Fermi level at the middle of each method's own gap, and on each side the charge that HSE06 makes stable there, among those found. The cores' own bands keep their filling.", "cell": "A periodic cell of 576 atoms, 12.8 Å long along the line, has two straight dislocations of opposite sign, joined by a ribbon of intrinsic stacking fault. Each lies 15 Å from the nearest other, and the cell was strained to cancel its mean stress, except along the line. The two cores are chemically unlike, and can carry opposite charges, which shifts each one's electrostatic potential. One dislocation takes the defect.", "method": "Plane-wave PAW DFT in our DFT code, at 0 K, with no vibrations or spin–orbit coupling. Every run has a cutoff of 330 eV (the middle of its fade, and below the program's default for many elements) and Gaussian smearing of 0.01 eV. r²SCAN relaxed the structures, at its own lattice. The values in HSE06 and a dielectric-dependent r²SCAN hybrid (11.4% exact exchange, which is 1/ε∞ in r²SCAN) are single points on those. Each supercell's energy follows our DFT code's search for lower electronic states, magnetic ones included. The reference is a perfect supercell of 576 atoms with the same length along the line. Forces are under 0.02 eV/Å, at the k-point (¼, ¼, ¼). Charged cells have Kumagai and Oba's correction, with r²SCAN's static permittivity (a mean of 8.8), and the two cells are aligned by the potential at the atoms farthest from the cores. A charge counts only where our own test finds its carriers bound to the defect, and not spread through the cell or along a core. A carrier that only a hybrid's own relaxation would trap is missed.", "search": "At the core the learned potential PET-MAD made 68 relaxations, from unlike sites and from random leaps. At each charge of the main search another learned potential relaxed 47 starts. DFT relaxed 14 structures: the lowest of those and some sites picked for their strain or bonding, and at other charges its own lowest and some with a bond opened. The perfect crystal was searched likewise, with 3 in DFT.", "known_errors": "This kind of calculation missed its small check against measurements. In Si, r²SCAN binds neutral O 44% and neutral B 90% more strongly than measured, and neutral Au 53% more weakly, though measurements average over sites. A weaker check of sites, mostly against images of nitride alloys, passed with 9 of 10: in eight cases in GaN, AlN and diamond (four from one experiment) r²SCAN puts the solute on the observed side of the core, as its size alone would, and in GaN it picks the dislocation that gathers more Al, but not the one that gathers more Mg. Binding energies in other hosts, and the charge levels, are unchecked. In 15 repeats, a cell with 1.8 times the atoms changed r²SCAN's binding by 0.025 eV (3%) on average, and by up to 0.08 eV (20%) for a charged dopant in GaAs. In 5, a longer line changed it by 0.016 eV (1%) on average. In 29 random cases, two searches from different seeds, one twice as wide and neither with exchanges of atoms, gave main values within 0.05 eV in 25. For a vacancy and an interstitial in SiC they differed by 0.6 and 0.7 eV (19 and 66%). In 6 cases the energy at some charge differed by over 0.1 eV, so the other charges and the levels are less sure. On 67 bindings in 14 semiconductors, r²SCAN in VASP differed by 0.024 eV (2%) on average, and at most by 0.18 eV (43%), for Cu in InP. That leaves out five in which VASP ended in another spin state, and those in which it gave no value. In 58 tests of r²SCAN, PBEsol and RPBE on small cells, these settings gave forces within 0.5% of those at 600 eV with the default cores.", "doubts": ["A charged defect's binding here includes the electrostatic potential of a charged line, which depends on the distance to the other core, and in a real crystal on its screening."], "charge": {"at_the_core": -1, "in_the_perfect_crystal": -1}, "binding_energy_eV": {"r²SCAN": 0.86, "HSE06": 0.88, "dielectric-dependent r²SCAN hybrid": 0.88}, "agreement": "All find attraction. They span 0.02 eV, or 2% of their mean size.", "by_charge": {"+1": {"r²SCAN at the core": "leaves holes in a band", "r²SCAN in the perfect crystal": "leaves holes in a band"}, "0": {"r²SCAN at the core": "leaves holes in a band", "r²SCAN in the perfect crystal": "leaves holes in a band"}, "−1": {"r²SCAN at the core": "4 P at 2.06–2.10 Å, 0.0 μB", "r²SCAN in the perfect crystal": "4 P at 2.04 Å, 0.0 μB", "binding_eV": {"r²SCAN": 0.86, "HSE06": 0.88}}}, "charge_levels": {"about": "Transitions between the charges that count, in eV above the perfect crystal's valence edge, so with no shallow, hydrogen-like ones. HSE06 has only the charges that r²SCAN makes stable, or nearly so, in or near its gap, at the core or in the crystal. The core's are given only within the window in which the clean core stays neutral, as judged by the clean array's bands and by opening a bond to trap two carriers.", "r²SCAN": {"crystal's_gap": 1.42, "in_the_perfect_crystal": "none found", "window": [0.15, 1.15], "at_the_core": "none found", "binding_eV_with_the_Fermi_level_at_the_window's_ends": [0.86, 0.86]}, "HSE06": {"crystal's_gap": 1.96, "in_the_perfect_crystal": "none found", "window": [0.16, 1.68], "at_the_core": "none found", "binding_eV_with_the_Fermi_level_at_the_window's_ends": [0.88, 0.88]}}, "by_place": {"about": "r²SCAN's binding at each unlike place that it relaxed, with the charge −1 there and in the perfect crystal.", "columns": ["x from the core's middle (Å)", "y", "the clean site's volume (% over the crystal's)", "nearest atoms", "binding (eV)"], "rows": [[-1.7, 0.0, 7.5, "4 P at 2.06–2.10 Å", 0.86], [0.4, 2.5, 5.9, "4 P at 2.01–2.14 Å", 0.81], [0.4, 2.5, 7.0, "4 P at 2.02–2.14 Å", 0.81], [1.6, -0.1, 7.2, "4 P at 2.05–2.10 Å", 0.81], [-6.5, -7.9, 0.0, "4 P at 2.03–2.04 Å", 0.0, "between the dislocations"], [0.9, -5.4, -3.3, "4 P at 1.99–2.03 Å", -0.15]]}, "structures_in_r²SCAN": {"about": "Of the main states. Atoms are given in Å from the guest, with z along the line, and at the core y normal to {111}. The crystal's nearest neighbours are 1.96 Å apart. A Löwdin charge depends on its basis, and suits only a comparison of the two places.", "clean_core": {"period_ang": 6.42, "in_6.42_ang_of_line": {"rings_of_3_4_5_or_7_atoms": {"5": 3}, "atoms_without_their_four_usual_neighbours": {"P bonded to 3 B and 1 P": 2}}, "shortest_and_longest_bonds_ang": {"B–P": [1.9, 2.08], "P–P": [2.35, 2.35]}, "least_and_greatest_bond_angle_deg": [92, 123]}, "at_the_core": {"ang_from_the_core's_middle": 1.7, "side": "level with its middle", "clean_site's_Voronoi_volume_percent_over_the_crystal's": 7.5, "clean_site's_neighbours": {"P": 4}, "electron's_potential_energy_at_the_clean_site_over_the_far_atoms'_eV": -0.69, "nearest_atoms": "4 P at 2.06–2.10 Å", "ang_off_its_site": 0.04, "host_atoms_that_moved_over_0.3_bonds": 0, "Lowdin_charge_e": 1.39, "moment_added_to_the_cell_muB": 0.0, "charge_correction_eV": 0.1, "atoms": ["Be 0.00 0.00 0.00", "P 1.70 -0.87 -0.76", "P -1.01 -0.70 1.65", "P 0.21 2.03 0.38", "P -1.09 -0.72 -1.65", "B -0.76 2.64 -1.25", "B -0.12 -0.02 -3.19", "B 1.63 -2.76 -0.37", "B -2.86 0.00 -1.54", "B -1.11 -2.67 1.48", "B -2.81 0.00 1.69", "B -0.15 -0.01 3.28", "P -0.22 -3.34 -0.19", "B -0.76 2.67 1.95", "B 2.11 2.59 0.64", "B -1.14 -2.69 -1.76", "B 3.39 -0.04 -0.62", "P 0.16 1.94 -2.85"]}, "in_the_perfect_crystal": {"nearest_atoms": "4 P at 2.04 Å", "ang_off_its_site": 0.0, "host_atoms_that_moved_over_0.3_bonds": 0, "Lowdin_charge_e": 1.39, "moment_added_to_the_cell_muB": 0.0, "charge_correction_eV": 0.1, "atoms": ["Be 0.00 0.00 0.00", "P 0.96 -0.68 -1.66", "P 0.96 -0.68 1.66", "P -1.92 -0.68 0.00", "P 0.00 2.04 0.00", "B 0.01 -0.01 3.23", "B 0.01 -0.01 -3.23", "B -2.80 -0.01 -1.61", "B -2.80 -0.01 1.61", "B -0.93 2.65 -1.61", "B -1.88 -2.63 0.00", "B -0.93 2.65 1.61", "B 1.86 2.65 0.00", "B 2.80 -0.01 -1.62", "B 0.94 -2.63 -1.62", "B 2.80 -0.01 1.62", "B 0.94 -2.63 1.62"]}}, "run_times": ["r²SCAN relaxation of the host alone in the dipole's cell, with a search for lower electronic states, in our DFT code (576 atoms): 23 s on one H100.", "a search of a defect's sites and shapes, with the learned potential PET-MAD, 2 runs (576 atoms): 247 to 342 s each on 16 vCPUs (AMD EPYC 9755).", "r²SCAN relaxation of the defect in the dipole's cell, with a search for lower electronic states, in our DFT code, 14 runs (576 atoms): 18 to 42 s each on one H100.", "relaxations with a learned potential, and not DFT, 6 runs (576 atoms): 6 to 10 s each on one shared H100.", "HSE06 single point of the defect in the dipole's cell, with a search for lower electronic states, in our DFT code (576 atoms): 37 s on one H100.", "HSE06 single point of the host alone in the dipole's cell, with a search for lower electronic states, in our DFT code (576 atoms): 33 s on one H100.", "r²SCAN relaxation of carriers that the clean core traps, in the dipole's cell, with a search for lower electronic states, in our DFT code, 2 runs (576 atoms): 20 to 26 s each on one H100.", "HSE06 single point of carriers that the clean core traps, in the dipole's cell, with a search for lower electronic states, in our DFT code (576 atoms): 36 s on one H100.", "dielectric-dependent r²SCAN hybrid single point of the defect in the dipole's cell, with a search for lower electronic states, in our DFT code (576 atoms): 44 s on one H100.", "dielectric-dependent r²SCAN hybrid single point of the host alone in the dipole's cell, with a search for lower electronic states, in our DFT code (576 atoms): 44 s on one H100.", "r²SCAN relaxation of the host alone in the perfect supercell, with a search for lower electronic states, in our DFT code (576 atoms): 20 s on one H100.", "r²SCAN relaxation of the defect in the perfect supercell, with a search for lower electronic states, in our DFT code, 3 runs (576 atoms): 21 to 40 s each on one H100.", "HSE06 single point of the defect in the perfect supercell, with a search for lower electronic states, in our DFT code (576 atoms): 47 s on one H100.", "HSE06 single point of the host alone in the perfect supercell, with a search for lower electronic states, in our DFT code (576 atoms): 32 s on one H100.", "dielectric-dependent r²SCAN hybrid single point of the defect in the perfect supercell, with a search for lower electronic states, in our DFT code (576 atoms): 42 s on one H100.", "dielectric-dependent r²SCAN hybrid single point of the host alone in the perfect supercell, with a search for lower electronic states, in our DFT code (576 atoms): 41 s on one H100."]}